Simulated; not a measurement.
{"formula": "CdS", "space_group": "F-43m", "property": "a first look at the mean thermal expansion and, from orthorhombic up, each axis's", "method": {"name": "quasi-harmonic phonons in a learned potential, starting from the crystal as relaxed in r²SCAN", "program": "the learned potential PET-OMat", "settings": {"potential": "PET-OMat"}, "run_in": "PET-OMat", "by_quantity": ["bulk modulus: PET-OMat, Reuss's bound at 300 K, on a structure that the potential relaxed and DFT didn't", "Grüneisen parameter, linear thermal expansion: PET-OMat, quasi-harmonic to first order, on a structure that the potential relaxed and DFT didn't, at 300 K", "heat capacity: PET-OMat, quasi-harmonic to first order, at constant pressure, on a structure that the potential relaxed and DFT didn't, at 300 K", "mean linear thermal expansion: PET-OMat, quasi-harmonic to first order, on a structure that the potential relaxed and DFT didn't"], "in_general": "The potential, not DFT, relaxes the crystal, whose phonons are calculated with it pulled and pushed. Grüneisen's relation gives the expansion, at the volume of 0 K. A potential's phonons can change erratically with strain. Which axis expands most is often wrong. The potential gives the forces and stresses. Our own scripts relax the crystal and take its compliance and force constants by finite differences, phonopy interpolates those, and the scripts sum over the modes.", "caveats": ["This first-order formula was chosen here over the full quasi-harmonic one because it matched measured expansions better, and this crystal may have been among those compared."]}, "notes": ["Thermal expansion, quasi-harmonic to first order, in the learned potential PET-OMat, which learned PBE. The potential itself relaxed the crystal, to 26.14 Å³ per atom, and every value here is for that structure, which DFT didn't relax. The phonons are on a dense mesh, with the crystal pulled and pushed a little. It leaves out electrons, spins, defects, melting and other changes of phase, and any anharmonicity beyond the modes' shift with strain."], "values": {"mean_linear_thermal_expansion_at_300_K_by_a_learned_potential_in_10⁻⁶/K": 7.9, "mean_linear_thermal_expansion_from_300_to_1000_K_by_a_learned_potential_in_10⁻⁶/K": 8.6, "mean_Grüneisen_parameter_at_300_K_by_a_learned_potential": 0.84, "thermal_pressure_coefficient_at_300_K_by_a_learned_potential_in_MPa/K": 1.23, "Reuss_bulk_modulus_at_300_K_by_a_learned_potential_in_GPa": "51.5 (and 53.4 at 0 K without vibrations)", "heat_capacity_at_constant_pressure_at_300_K_by_a_learned_potential_in_J/(K·mol_of_atoms)": 23.5, "thermal_expansion_along_a_at_300_K_by_a_learned_potential_in_10⁻⁶/K": 7.9, "thermal_expansion_along_b_at_300_K_by_a_learned_potential_in_10⁻⁶/K": 7.9, "thermal_expansion_along_c_at_300_K_by_a_learned_potential_in_10⁻⁶/K": 7.9}, "structure": {"cell": {"a": 5.878}, "sites": [["Cd", "4a", 0, 0, 0], ["S", "4c", 0.25, 0.25, 0.25]], "relaxed_in": "r²SCAN", "starting_structure": "a measured one from the Crystallography Open Database"}, "notes_on_the_results": {"notes": ["At 300 K the mean linear coefficient is 7.9 × 10⁻⁶/K. The mean coefficient is 3.0 at 100 K, 6.7 at 200 K, 8.3 at 400 K, 8.5 at 500 K, 8.7 at 700 K, 8.8 at 1000 K and 8.9 at 1300 K, and averages 8.6 from 300 to 1000 K. The modes and the stiffness are kept as at 0 K, so a real crystal's coefficient usually rises further when hot.", "At 300 K the coefficient is the mean Grüneisen parameter, 0.84, times the heat capacity, 1.47 J/(K cm³), over three times the bulk modulus, 52.3 GPa by Reuss's bound, all at the volume that zero-point motion gives at 0 K. The first two multiply to the thermal pressure coefficient, by which the pressure rises at fixed volume: 1.23 MPa/K.", "The lower half of the modes, at 76 cm⁻¹ on average and with 90% of their kinetic energy on Cd, have a Grüneisen parameter of 0.02, and add 0.1 × 10⁻⁶/K to the mean coefficient. For the upper half (255 cm⁻¹, 90% on S) those are 1.75 and 7.8.", "Zero-point motion changes the static crystal's volume by +0.51%, and warming to 300 K by a further +0.39%. That takes the bulk modulus from the static crystal's 53.4 GPa to 51.5. The heat capacity at 300 K is 23.3 J/(K·mol of atoms) at constant volume, and 23.5 at constant pressure."]}, "run_times": {"this_calculation": ["The learned potential PET-OMat, relaxation (2 atoms): 10 s on 4 vCPUs (AMD EPYC).", "The learned potential PET-OMat, relaxation, and quasi-harmonic phonons in supercells (2-atom unit cell): 23 s on 4 vCPUs (AMD EPYC).", "Together these used 2.2 vCPU-minutes."]}}